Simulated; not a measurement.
{"formula": "Y5Au2Si2", "space_group": "Cmce", "property": "plasma frequency and Fermi velocity", "method": {"name": "r²SCAN", "program": "The DFT code and BoltzTraP2 26.3.1", "known_error": "In our tests on 28 metals, its plasma frequencies missed the measured ones by 13% in the median and were mostly too high, most of all in the magnets Fe and FeSn, at 1.7 and 2.6 times the measured."}, "notes": ["BoltzTraP2 interpolated the bands from 620 irreducible k-points. The sums over the Fermi surface are at 300 K, without spin–orbit coupling. The plasma frequency is Drude's, unscreened. All electrons are taken to have one mean free path λ, which isn't calculated. Correlations that make electrons heavier are left out."], "structure": {"cell": {"a": 15.439, "b": 7.502, "c": 7.511}, "sites": [["Y", "4a", 0, 0, 0], ["Y", "16g", 0.1354, 0.1789, 0.3287], ["Au", "8d", 0.2066, 0, 0], ["Si", "8f", 0, 0.1186, 0.6201]], "relaxed_in": "r²SCAN", "starting_structure": "a calculated one from the Alexandria database"}, "values": {"plasma_frequency_eV": 2.18, "rms_fermi_velocity_1e5_m_per_s": 2.51, "resistivity_times_mean_free_path_1e-16_ohm_m2": 28.7, "lowest_plasma_frequency_eV": 1.37, "highest_plasma_frequency_eV": 2.71, "resistivity_times_mean_free_path_along_best_axis_1e-16_ohm_m2": 19.2, "resistivity_times_mean_free_path_along_worst_axis_1e-16_ohm_m2": 62.8}, "ground_state": {"method": "r²SCAN", "program": "dft", "energy_above_hull_meV_per_atom": 34, "magnetic_order": "none"}, "notes_on_the_results": {"notes": ["The plasma frequency is 2.71 eV along c, 2.23 along b and 1.37 along a, with a root mean square of 2.18. On their own k-mesh, these sums have 0.69 states per eV and atom at the Fermi level.", "The resistivity times λ is 19.2 × 10⁻¹⁶ Ω m² along c, 27.3 along b and 62.8 along a, with a harmonic mean of 28.7."]}, "run_times": {"this_property": ["r²SCAN single point with band energies, 7 runs (18 atoms, 120 k-points): from 9 s (bands at 40 k-points) to 53 s (bands at 235 k-points) on 16 vCPUs, summing to 4.3 min.", "BoltzTraP2, band interpolation and Boltzmann transport, 4 runs (18 atoms, 10 bands): from 3 s (40 irreducible k-points) to 5 s (620 irreducible k-points) on 4 vCPUs (Intel Xeon), summing to 14 s.", "Together these used 70 vCPU-minutes."]}}